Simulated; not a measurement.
{"formula": "PbTi(PO4)2", "space_group": "C2/c", "property": "lattice thermal conductivity", "of": {"temperature_K": 300}, "method": {"name": "harmonic phonons by finite displacements in r²SCAN", "program": "Our DFT code for the forces and phonopy 4.13 for the interpolation, with our own scripts for the force constants and sums", "known_error": "In our tests of r²SCAN, 11 of 136 crystals with a measured structure had an imaginary mode, and in 7 crystals whose lowest mode was at 20i to 73i cm⁻¹, VASP's lay within 9 cm⁻¹ of it."}, "notes": ["The vibrations are calculated without spin–orbit coupling, which can shift them with such heavy atoms.", "The remaining notes are on the crystal's structure and ground state.", "In a wide-gap oxide of Ti, V, Nb, Ta, Mo or W, the gap in r²SCAN is typically 0 to 15% below the measured edge of absorption, by our tests."], "values": {"conductivity_W_per_m_K": null}, "structure": {"cell": {"a": 16.72, "b": 5.18, "c": 8.249, "beta": 116.22}, "sites": [["Pb", "4e", 0, 0.662, 0.25], ["Ti", "4c", 0.25, 0.25, 0], ["P", "8f", 0.1441, 0.2374, 0.2585], ["O", "8f", 0.0505, 0.2923, 0.1137], ["O", "8f", 0.1478, 0.0247, 0.8511], ["O", "8f", 0.169, 0.4551, 0.4025], ["O", "8f", 0.2142, 0.2313, 0.1865]], "relaxed_in": "r²SCAN", "starting_structure": "a calculated one from the Materials Project"}, "ground_state": {"method": "r²SCAN", "program": "our DFT code", "energy_above_hull_meV_per_atom": 0, "magnetic_order": "none"}, "notes_on_the_results": {"notes": ["No conductivity was calculated, since the Boltzmann equation needs every phonon to be real.", "There are imaginary modes at 3 of the 6 wavevectors that were calculated. The lowest calculated mode is 13i cm⁻¹ at Γ. It has 52% of its kinetic energy on Pb, 26% on O and 12% on P, and moves the atoms mostly along c. So the crystal would probably distort at 0 K, unless zero-point motion prevents it. Heat can make such a structure stable, which harmonic phonons can't show."]}, "run_times": {"this_property": ["Our DFT code, r²SCAN single point, 172 runs: from 11 s (24 atoms, 64 k-points) to 36 s (48 atoms, 32 k-points) on 16 vCPUs (AMD EPYC), summing to 62 min.", "Our DFT code, r²SCAN DFPT permittivity and Born charges with their ground state (24 atoms, 36 k-points, further k-points of its own for the field's response): 26 s on 16 vCPUs (AMD EPYC).", "phonopy, phonon spectrum and thermal properties from given force constants (24 atoms): 44 s on 4 vCPUs (Intel Xeon).", "phonopy, phonon density of states from given force constants (24 atoms): 15 s on 4 vCPUs (Intel Xeon).", "Together these used 17 vCPU-hours."]}}